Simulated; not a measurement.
{"property": "adsorption energy", "adsorbate": "WCl5", "adsorbate_name": "tungsten pentachloride", "adsorbate_formula": "Cl5W", "surface": "bare Ni(111)", "series": ["Adsorption of the compounds MCl5 on bare Ni(111), changing the central atom M", "Adsorption of WCl5 on the close-packed faces of bare metals, changing the metal"], "definition": "The energy of the slab with one adsorbate, less those of the relaxed clean slab and the free adsorbate, so that a negative one means binding. It has no zero-point, thermal or spin–orbit term.", "method": "Plane-wave PAW DFT, with a dipole correction and Gaussian smearing of 0.2 eV, extrapolated to none. r²SCAN+rVV10 relaxed the slabs at a cutoff of 570 eV with a shifted 2×2 mesh, and their energies are single points with a shifted 3×3 mesh. rev-vdW-DF2 and vdW-DF2 each relaxed the lowest structure and its references again, with no search of its own (so a looser form may be lower in it) and with the slab scaled to its own lattice, at 510 eV (570 for vdW-DF2). The free adsorbate is in a box, at Γ with 0.01 eV of smearing. The DFT code's cutoffs are the middle of a smooth edge, and its single points have its search for lower electronic states. Its runs with the adsorbate are spin-polarised, with a free moment.", "slab": "The slab was cut from the bulk crystal, with 4 atomic layers. The lowest 2 are held at the bulk's places. Its cell has 64 Ni, and one adsorbate on one side, which is 1.20 per nm².", "search": "The learned potential PET-MAD with D3, the learned potential PET-OMat with D3 and another learned potential proposed poses from 288 starts and 96 further moves. DFT took a few steps in 10 trials, and went on to relax 4. The search was for the whole molecule, and didn't look for its reactions, whose products may lie much lower. Starts were put in contact, so a barrier may lie between the gas and a structure here.", "known_errors": "Against 16 measured energies of NH₃ and small organic molecules on Cu, Ag, Au and Pt, r²SCAN+rVV10 failed our check. It missed them by 0.22 eV on average (31% of their mean), always binding too strongly, and changes between like cases by 0.22 eV (42%). The other methods' errors in the energies were 11% in rev-vdW-DF2, 34% in vdW-DF2 and 55% in RPBE (4 cases). None of those adsorbates had Cl or W. Against the RPA on its own structures, on Cu, Ru, Mo and TiN, r²SCAN+rVV10 bound molecules more strongly by 0.42 eV on average (44%, in 38 cases), and atoms and radicals by 0.45 eV (12%, in 17). rev-vdW-DF2 did so by 21% and 13%. In 70 random cases, two searches that were at least as thorough as this one differed by over 0.05 eV in five (by up to 1.2 eV, or about 50%), and in a sixth only one of them found a minimum with the molecule whole. So a lower structure is missed in a few per cent or more. In 25 cases, 1.3 to 2 times the area moved the energy by 0.02 eV on average (1%), and 0.19 at most. On ten metallic faces two more held layers moved CO's and O's energies by 0.06 eV on average (2%), and by 0.13 at most.", "adsorption_energy_eV": {"r²SCAN+rVV10": -4.11, "rev-vdW-DF2": -3.53, "vdW-DF2": -1.91}, "agreement": "The 3 functionals agree on the sign. They span 2.20 eV, or 54% of r²SCAN+rVV10's value.", "log10_of_the_desorption_rate_per_s": {"about": "Only an estimate, which takes the binding energy for the barrier. Its prefactor of 1e16 per second is assumed, and could be off by two or three powers of ten. Each 0.1 eV of error in the energy is about another, and r²SCAN+rVV10 mostly binds too strongly, so the true rate is probably higher, and may lie outside the range. A reaction may come first.", "150 °C": {"r²SCAN+rVV10": -33, "range_over_the_functionals": [-33, -7]}, "300 °C": {"r²SCAN+rVV10": -20, "range_over_the_functionals": [-20, -1]}}, "in_r²SCAN+rVV10": {"geometry": {"about": "A bond here is a distance within 0.4 Å of the sum of two covalent radii, or 0.3 Å with H.", "binding": "Its W is bonded to 3 Ni of the surface; 2 of its Cl are each bonded to 1 Ni of the surface; 2 of its Cl are each bonded to 2 Ni of the surface.", "bonds_to_the_surface": {"adsorbate W (which had bonds to 5 Cl) to surface Ni": {"ang": [2.32, 2.68, 2.68], "bond_index_ICOBI": [0.71, 0.3, 0.3]}, "adsorbate Cl (which had bonds to 1 W) to surface Ni": {"ang": [2.27, 2.27, 2.35, 2.35, 2.37, 2.37], "bond_index_ICOBI": [0.22, 0.22, 0.19, 0.19, 0.19, 0.19]}}, "height_of_its_lowest_W_over_the_outermost_Ni_ang": 2.04, "its_most_changed_bonds_free_and_adsorbed_ang": {"W–Cl": [[2.225, 2.534], [2.31, 2.534], [2.234, 2.408], [2.309, 2.408]]}, "largest_move_in_the_slab_but_for_H_ang": {"Ni": 0.14}, "shortest_distance_to_its_periodic_images_ang": 5.21}, "parts_of_the_energy_eV": {"straining_the_slab": 0.26, "straining_the_adsorbate": 2.44, "between_its_periodic_images_without_the_slab": -0.02, "joining_the_two_in_those_shapes": -6.79}, "rVV10's_term_within_the_whole_eV": -0.92, "bader_charges_e": {"net_on_the_adsorbate's_atoms": -0.93, "at_its_closest_bonds_before_and_after": {"adsorbate W (which had bonds to 5 Cl)": [2.25, 1.69], "adsorbate Cl (which had bonds to 1 W)": [-0.42, -0.52], "surface Ni": [-0.03, -0.2]}}, "dipole_of_the_free_adsorbate_debye": 0.58, "work_function_clean_and_covered_eV": [4.99, 5.56], "d_band_centre_of_the_clean_site_from_the_fermi_level_eV": {"Ni": -1.88}, "moments_muB": {"free_adsorbate": 1.0, "clean_slab": 50.65, "slab_with_the_adsorbate": 50.63, "of_which_on_the_adsorbate_by_hirshfeld": 1.18, "sum_of_the_slab's_atoms'_sizes_clean_and_covered": [50.6, 49.5]}, "vibrations": {"about": "Harmonic and unscaled. The slab is fixed but for atoms bonded to the adsorbate (unless 6.5 or more times as heavy as their partner), so some modes are partly the slab's. The zero-point change is with all of it fixed. The adsorbed list has only modes with over 12% of their kinetic energy on the adsorbate, so it may lack the Ni–W stretching against the surface, in which mostly the slab's lighter atom moves. Modes against the surface are rough, and those under 100 cm⁻¹ aren't listed.", "free_per_cm": [420, 410, 390, 362, 335, 188, 169, 166, 143, 108], "adsorbed_per_cm": [343, 284, 280, 264, 260, 233, 227, 227, 224, 219, 212, 205, 202, 161, 161, 156, 149, 143, 136, 117, 117, 116], "change_of_zero_point_energy_on_adsorption_eV": 0.01}, "structure": {"about": "In Å, from the slab's nearest atom, with z along the outward normal.", "cell_ang": [[9.801, 0.0, 0.0], [-4.901, 8.488, 0.0], [0.0, 0.0, 27.0]], "adsorbate": ["W -0.56 1.76 1.94", "Cl -3.01 1.10 1.95", "Cl -1.22 4.21 1.95", "Cl 1.75 2.40 2.20", "Cl -0.87 1.94 4.24", "Cl 0.04 -0.55 2.20"], "nearest_atoms_of_the_slab": ["Ni 0.00 0.00 0.00", "Ni 1.24 2.16 0.00", "Ni -1.22 2.14 -0.26", "Ni -0.01 4.29 -0.07", "Ni -2.48 0.01 -0.07", "Ni -3.69 2.14 -0.06", "Ni -2.46 4.28 -0.06", "Ni 3.69 2.14 -0.13", "Ni 1.23 -2.11 -0.13", "Ni -1.23 6.42 -0.15", "Ni -4.93 0.01 -0.15", "Ni 2.47 4.28 -0.13", "Ni -1.23 -2.12 -0.13", "Ni 2.47 0.01 -0.13", "Ni 1.22 6.39 -0.13"]}}, "as_the_other_functionals_relaxed_it": {"rev-vdW-DF2": {"lattice_longer_by_percent": 0.9, "bond_from_its_W_to_Ni_ang": 2.35}, "vdW-DF2": {"lattice_longer_by_percent": 4.4, "bond_from_its_W_to_Ni_ang": 2.44}}, "orbital_levels_from_the_vacuum_eV": {"about": "An empty level within 1.2 eV of the vacuum is left out.", "r²SCAN+rVV10": {"free_adsorbate": {"highest_filled": -5.87, "lowest_empty": -5.34}}}, "runs_below": "They are those on the slab with its adsorbate, and any that ran out of memory. The references' had like inputs, and are left out with their warnings. The first steps were stopped after six on purpose, which the DFT code can call a failure.", "run_times": ["relaxations with a learned potential, and not DFT (70 atoms): 23 s on one shared H100.", "search for poses with the learned potential PET-MAD-S 1.6.0 and D3 (70 atoms): 606 s on 16 vCPUs (Intel Xeon).", "search for poses with the learned potential PET-OMat-S 1.0.0 and D3 (70 atoms): 294 s on 16 vCPUs (Intel Xeon).", "r²SCAN+rVV10 first steps from several poses in the DFT code, 3 runs (70 atoms): 531 to 1,722 s each on 8 vCPUs (AMD EPYC).", "r²SCAN+rVV10 relaxation, 2 runs (70 atoms): 449 to 1,070 s each on 8 vCPUs (AMD EPYC, Intel Xeon).", "run in the DFT code that needed more memory: 17,378 s on 8 vCPUs (Intel Xeon).", "r²SCAN+rVV10 forces at displaced structures, for vibrations, in the DFT code (70 atoms): 16,325 s on 16 vCPUs (Intel Xeon).", "r²SCAN+rVV10 single point, 2 runs (70 atoms): 832 to 1,244 s each on 16 vCPUs (Intel Xeon).", "rev-vdW-DF2 relaxation (70 atoms): 370 s on 8 vCPUs (Intel Xeon).", "rev-vdW-DF2 single point (70 atoms): 818 s on 16 vCPUs (Intel Xeon).", "vdW-DF2 relaxation (70 atoms): 505 s on 8 vCPUs (Intel Xeon).", "vdW-DF2 single point (70 atoms): 315 s on 16 vCPUs (Intel Xeon)."]}